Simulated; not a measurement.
{"title": "Diffusion of Nb through Ti₅Si₃, by Ti vacancies", "series": ["Guests in Ti₅Si₃, on the Ti site", "Nb in silicides, on a metal's site"], "method": "Plane-wave PAW DFT in our DFT code, in a neutral periodic cell of the ideal crystal, of fixed size, at 0 K, with no zero-point energy or spin–orbit coupling. The learned potential PET-OMat-S 1.0 proposed starting structures, and gives none of the values. r²SCAN relaxed them with quicker settings: a 2×2×2 k-mesh, a smearing of 0.2 eV, coarser grids, larger cores for a host's late metals, and plane waves that fade out around 390 eV. r²SCAN's energies are single points at those structures, on a 5×5×5 mesh (interpolated from a coarser one) with that cutoff at 390 eV and a search for lower electronic and magnetic states, and are extrapolated from a smearing of 0.1 eV to none. PBEsol, RPBE and optB86b-vdW gave single points on the coarse mesh, with spin only where r²SCAN has moments and with those structures stretched to each one's own lattice, and take r²SCAN's correction for the mesh.", "search": "The potential found 25 forms and tried 101 paths between them. r²SCAN then made 17 relaxations, screened the saddles that could matter by single points, and made 9 climbing-image elastic bands, from bent starts. No saddle's vibrations were calculated. The search allows one vacancy, within 5.7 Å of the guest, and at most one host atom on a wrong site, so it leaves out clusters of vacancies. This is diffusion through the perfect lattice, while in a real film grain boundaries are often much faster.", "definitions": "The migration barrier is the highest saddle of the lowest path found on which the guest can travel without end, over the defect's lowest form. The pair has to travel as a whole, so the vacancy must also get round the guest, or leave it and come back. A binding energy is positive where the two attract. The activation energies are the highest saddle over the lone guest on its site, with and without the cost of making the vacancy, and hold at low temperature while few guests are paired. But where a vacancy costs less than the binding energy, most guests on these sites are paired in equilibrium, so the one with equilibrium vacancies counts from the pair, and equals the migration barrier. Clusters aren't allowed for. A guest that prefers another sort of site has to pay that difference too. A removed host atom goes to a reservoir at either of two limits. Each is where the host meets that pure element (hexagonal close-packed Ti; diamond-cubic Si) or, if that comes first, where the other element's vacancies cost nothing. Each method has its own limits, which are named as in r²SCAN. These are outer bounds, which ignore antisites, the host's other compounds and any that the guest would form. A relaxation volume is by how much the defect would swell the crystal at a fixed shape (which the bulk modulus also assumes), and directions are on the conventional cell's three axes.", "known_errors": "Against measurements, the main method's activation energies with equilibrium vacancies, taken at a pure element's chemical potential or midway between the two and not at these records' narrower limits, were 51% off on average (2.25 eV, and at worst 101% too high, for Mo in MoSi₂) for 10 cases in TiC, ZrC, NbC, NiAl, MoSi₂, TiSi₂, CoSi₂ and TiN, and 9 were too high. That misses our mark for the values. The other functionals erred alike. The cell's size and the search's limits explain a part. The rest, which wasn't tested, is probably that real samples are off stoichiometry, and diffuse by clusters of defects or along boundaries. So diffusion in a real film may be many decades faster. The barrier wasn't checked apart from the other terms. In tests, a final mesh 1.6 times as dense moved 9 barriers by 0.01 eV on average (0.4% of their size, and 0.03 eV at most), and 21 vacancies' formation energies by 0.03 eV on average (1.4% of their size, and 0.13 eV at most). Cells of twice the size moved 14 barriers by 0.09 eV on average (3.0% of their size, and 0.39 eV at most), and 12 vacancies' formation energies by 0.07 eV on average (2.3% of their size, and 0.29 eV at most). VASP in our DFT code's place moved 7 barriers by 0.01 eV on average (0.3% of their size, and 0.02 eV at most), and 4 vacancies' formation energies by 0.01 eV on average (0.3% of their size, and 0.02 eV at most). The search can miss a lower path or form. Of 53 routes that a test searched again, twice as hard and with other potentials, 4 ended with a saddle or a resting form over 0.1 eV lower, and 2 with one that much higher, by up to 23% of the barrier. Binding energies are less sure in proportion. The denser mesh moved 7 of them by 0.03 eV on average (9% of their size, and 0.06 eV at most), and the larger cells moved 10 by 0.04 eV (10%, and 0.14 eV at most).", "host": {"name": "Ti₅Si₃", "structure": "Mn₅Si₃ type", "space_group": "P6_3/mcm (193)", "r²SCAN lattice constants, Å": [7.444, 7.444, 5.113], "r²SCAN bulk modulus, GPa": 148, "supercell": "144 sites, at least 12.89 Å from their images", "formation energy, eV per atom": {"r²SCAN": -0.81, "PBEsol": -0.84, "RPBE": -0.75, "optB86b-vdW": -0.78}, "r²SCAN chemical potentials, in eV from the pure elements'": {"Ti-rich": {"Ti": 0.0, "Si": -2.17}, "Si-rich": {"Ti": -1.3, "Si": 0.0}}}, "values": {"migration barrier, eV": {"r²SCAN": 3.18, "PBEsol": 3.08, "RPBE": 2.88, "optB86b-vdW": 3.02}, "vacancy's formation energy, eV": {"against pure Ti": {"r²SCAN": 2.87, "PBEsol": 3.0, "RPBE": 2.67, "optB86b-vdW": 2.82}, "Ti-rich": {"r²SCAN": 2.87, "PBEsol": 3.0, "RPBE": 2.67, "optB86b-vdW": 2.82}, "Si-rich": {"r²SCAN": 1.56, "PBEsol": 1.66, "RPBE": 1.47, "optB86b-vdW": 1.58}}, "activation energy with equilibrium vacancies, eV": {"Ti-rich": {"r²SCAN": 6.01, "PBEsol": 6.05, "RPBE": 5.49, "optB86b-vdW": 5.81}, "Si-rich": {"r²SCAN": 4.71, "PBEsol": 4.71, "RPBE": 4.29, "optB86b-vdW": 4.57}}, "binding energy of the lowest pair, eV": {"r²SCAN": 0.04, "PBEsol": 0.03, "RPBE": 0.06, "optB86b-vdW": 0.03}, "activation energy at a fixed concentration of vacancies, eV": {"r²SCAN": 3.15, "PBEsol": 3.05, "RPBE": 2.82, "optB86b-vdW": 2.99}, "the path's highest hop that moves the guest": {"in which": "the guest moves 2.31 Å", "its top over the lowest pair, eV": {"r²SCAN": 2.05, "PBEsol": 1.89, "RPBE": 1.91, "optB86b-vdW": 1.89}}, "directions": "That barrier is for travel along [0 0 1] or any equivalent. A vacancy that goes further than 5.7 Å from the guest wasn't tried, and might open more directions at that barrier.", "migration barrier in all three dimensions (an upper bound), eV": {"r²SCAN": 3.78, "PBEsol": 3.63, "RPBE": 3.45, "optB86b-vdW": 3.56}, "agreement": "r²SCAN, PBEsol, RPBE and optB86b-vdW put the migration barrier from 2.88 to 3.18 eV, a spread of 9% of r²SCAN's value."}, "rates": {"about": "Each is log₁₀ of a rate in s⁻¹, as ν exp(−E/kT) with that functional's energy. ν is 5.7 THz, the frequency in a sine-shaped well of the limiting hop's r²SCAN height, length and mass. That leaves out the entropy and the number of equivalent hops, which can add two or more decades, and an error of 0.1 eV is 0.75 decades at 400 °C.", "one pair's passages over the highest saddle": {"100 °C": {"r²SCAN": -30.2, "PBEsol": -28.8, "RPBE": -26.1, "optB86b-vdW": -28.0}, "400 °C": {"r²SCAN": -11.1, "PBEsol": -10.3, "RPBE": -8.8, "optB86b-vdW": -9.8}, "800 °C": {"r²SCAN": -2.2, "PBEsol": -1.7, "RPBE": -0.8, "optB86b-vdW": -1.4}}}, "the lowest form, in r²SCAN": {"form": "The guest is on a site of Ti, 0.01 Å from its centre. Empty site: Ti (4.3 Å from the guest).", "guest's nearest atoms' distances, Å": {"Ti": [2.56, 2.56, 3.11, 3.11, 3.11, 3.11, 3.13, 3.13], "Si": [2.63, 2.63, 2.65, 2.65, 2.66, 2.66]}, "guest's moment, μB": 0.0, "relaxation volume, Å³": -2.9, "atoms around the guest (x y z from it, Å)": "Ti -0.01 0.01 -2.56; Ti -0.01 0.00 2.56; Si 1.47 -1.78 1.26; Si 2.28 -0.39 -1.26; Si -1.48 -1.77 -1.29; Si 0.80 2.17 1.29; Si -0.83 2.17 -1.29; Si -2.30 -0.37 1.29; Ti 1.85 2.15 -1.27; Ti -0.94 -2.68 1.27; Ti 0.91 -2.68 -1.28; Ti 2.78 0.56 1.28; Ti -1.88 2.16 1.28; Ti -2.81 0.55 -1.28"}, "the highest saddle, in r²SCAN": {"on a hop in which": "an atom of Ti moves 3.1 Å", "that atom's nearest atoms' distances, Å": {"Si": [2.38, 2.42, 2.44], "Ti": [2.64, 2.67]}, "guest's nearest atoms' distances, Å": {"Ti": [2.57, 2.57, 3.1, 3.11, 3.11, 3.12, 3.12, 3.14], "Si": [2.63, 2.64, 2.65, 2.65, 2.66, 2.66]}, "guest's moment, μB": 0.0, "relaxation volume, Å³": 5.5, "atoms around the guest (x y z from it, Å)": "Ti 0.00 0.00 2.57; Ti -0.03 0.04 -2.57; Si -1.49 -1.76 -1.25; Si -0.83 2.17 -1.26; Si 0.80 2.16 1.31; Si 1.46 -1.79 1.30; Si 2.28 -0.40 -1.31; Si -2.28 -0.40 1.31; Ti 1.86 2.14 -1.25; Ti 0.91 -2.71 -1.22; Ti 2.78 0.53 1.29; Ti -2.81 0.56 -1.22; Ti -1.87 2.14 1.30; Ti -0.94 -2.70 1.30"}, "path": {"about": "Energies here are r²SCAN's with the quicker settings, over form A, which is the lowest with the final ones. These hops can be repeated without end, and each round advances the guest by 2.56 Å along [0 0 1] on average.", "forms": {"A": {"energy, eV": 0.0, "form": "The guest is on a site of Ti, 0.01 Å from its centre. Empty site: Ti (4.3 Å from the guest)."}, "B": {"energy, eV": 0.86, "form": "The guest is on a site of Ti, 0.06 Å from its centre. Empty site: Ti (3.1 Å from the guest)."}, "C": {"energy, eV": 0.86, "form": "The guest is on a site of Ti, 0.02 Å from its centre. Empty site: Ti (4.8 Å from the guest)."}, "D": {"energy, eV": 0.02, "form": "The guest is on a site of Ti, 0.04 Å from its centre. Empty site: Ti (5.1 Å from the guest)."}, "E": {"energy, eV": 0.1, "form": "The guest is on a site of Ti, 0.12 Å from its centre. Empty site: Ti (2.4 Å from the guest)."}}, "hops": [{"from": "A", "to": "B", "in which": "an atom of Ti moves 3.1 Å", "top, eV": 3.09}, {"from": "B", "to": "C", "in which": "an atom of Ti moves 3.21 Å", "top, eV": 2.92}, {"from": "C", "to": "D", "in which": "an atom of Ti moves 3.1 Å", "top, eV": 3.17}, {"from": "D", "to": "E", "in which": "an atom of Ti moves 2.31 Å", "top, eV": 1.73}, {"from": "E", "to": "E", "in which": "the guest moves 2.31 Å", "top, eV": 2.05}, {"from": "E", "to": "D", "in which": "an atom of Ti moves 2.31 Å", "top, eV": 1.73}, {"from": "D", "to": "C", "in which": "an atom of Ti moves 3.1 Å", "top, eV": 3.17}, {"from": "C", "to": "B", "in which": "an atom of Ti moves 3.21 Å", "top, eV": 2.92}, {"from": "B", "to": "A", "in which": "an atom of Ti moves 3.1 Å", "top, eV": 3.09}]}, "run_times": ["r²SCAN relaxation of the perfect supercell, in our DFT code (144 atoms): 132 s on 16 vCPUs (AMD EPYC).", "r²SCAN single points at the full cutoff, on the fine mesh with a search for lower electronic states, and on the coarse mesh, in our DFT code, 3 runs (143 to 144 atoms): 1,320 to 3,251 s each on 32 vCPUs (AMD EPYC, Intel Xeon).", "single points in PBEsol, RPBE, optB86b-vdW, in our DFT code, 3 runs (143 to 144 atoms): 230 to 1,981 s each on 8 vCPUs (AMD EPYC).", "relaxations of a reference crystal or molecule in each functional, in our DFT code, 8 runs (1 to 16 atoms): 5 to 34 s each on 8 vCPUs (AMD EPYC).", "a search for forms and paths with the learned potential PET-OMat-S 1.0, which only proposes structures (143 atoms): 1,110 s on 8 vCPUs (AMD EPYC).", "a stretch of the search for the lowest path, which is many r²SCAN relaxations and elastic bands, in our DFT code, 6 runs (143 atoms): 2,895 to 6,696 s each on 16 vCPUs (AMD EPYC, Intel Xeon).", "a stretch of the search for the lowest path, which is many r²SCAN relaxations and elastic bands, in our DFT code (143 atoms): 608 s on one H100.", "r²SCAN single points at the full cutoff, on the fine mesh with a search for lower electronic states, and on the coarse mesh, in our DFT code, 8 runs (143 atoms): 92 to 160 s each on one H100.", "single points in PBEsol, RPBE, optB86b-vdW, in our DFT code (143 atoms): 254 s on one H100.", "a search for single sites' forms with the learned potential PET-OMat-S 1.0, which only proposes structures, 2 runs (143 to 144 atoms): 213 to 348 s each on 4 vCPUs (AMD EPYC).", "r²SCAN relaxations of one site, in our DFT code, 2 runs (143 to 144 atoms): 692 to 1,267 s each on 8 vCPUs (AMD EPYC)."]}